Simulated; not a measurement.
{"formula": "Zn2MnSbO6", "space_group": "P1", "property": "band gap", "method": {"name": "HSE06, without phonons or spin–orbit coupling, but for the values that name the coupling", "program": "dft", "known_error": "In our tests on 44 magnetic insulators of 3d metals, HSE06 missed the measured gap, mostly an edge of absorption, by 0.7 eV on average, and was usually too wide."}, "notes": ["Whether the gap is direct is judged in the zone of the magnetic cell, which is twice as large as the crystal's primitive cell and folds its bands.", "Excitations within a partly filled d shell can absorb light far below this gap.", "That is with the moments along c, and is only an estimate, since a magnet's band edges may be other states in the two methods.", "The remaining notes are on the crystal's structure and ground state.", "r²SCAN+U can choose the wrong magnetic order, or give one to a crystal that really has none."], "values": {"band_gap_eV": 2.9, "gap_type": "direct", "least_direct_gap_eV": 2.9, "band_gap_with_spin_orbit_eV": 2.9, "sizes_of_the_largest_moments_within_atomic_spheres_μB": {"Mn": 3.33}}, "structure": {"cell": {"a": 5.074, "b": 5.203, "c": 5.343, "alpha": 63.14, "beta": 89.91, "gamma": 62.11}, "sites": [["Zn", "1a", 0, 0, 0], ["Zn", "1a", 0.4829, 0.0186, 0.4925], ["Mn", "1a", 0.267, 0.4602, 0.8409], ["Sb", "1a", 0.7694, 0.4551, 0.3479], ["O", "1a", 0.046, 0.2935, 0.1195], ["O", "1a", 0.1568, 0.2933, 0.6281], ["O", "1a", 0.3894, 0.5625, 0.1153], ["O", "1a", 0.5261, 0.5789, 0.6158], ["O", "1a", 0.6765, 0.9191, 0.1515], ["O", "1a", 0.8644, 0.9902, 0.6202]], "relaxed_in": "r²SCAN+U (U = 1.7 eV on Mn)", "starting_structure": "a calculated one from the Alexandria database"}, "ground_state": {"method": "r²SCAN+U", "program": "dft", "energy_above_hull_meV_per_atom": 41, "band_gap_eV": 1.55, "band_gap_with_spin_orbit_eV": 1.55, "magnetic_order": "antiferromagnetic"}, "notes_on_the_results": {"notes": ["Spin–orbit coupling doesn't change the gap in r²SCAN+U on this structure, and so is taken not to change HSE06's."]}, "run_times": {"this_property": ["HSE06 single point with band energies (20 atoms, 32 k-points, bands at 1 k-point, spin-polarised): 1.7 min on 16 vCPUs (AMD EPYC)."]}}